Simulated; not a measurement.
{"formula": "TmNi2B2C", "space_group": "I4/mmm", "property": "relaxed structure and ground state", "method": {"name": "HSEsol", "program": "our DFT code", "in_general": "The crystal is relaxed with density functional theory in our DFT code, a plane-wave PAW code, using HSEsol, a hybrid of PBEsol with a quarter of exact exchange at short range, with spin. DFT starts from a learned potential's guess (PET-MAD or PET-OMat) where that lies near the starting structure, and from the starting structure too where the guess goes far. A few collinear magnetic orders are tried wherever a moment survives, and the relaxation keeps the starting symmetry unless such an order lowers it. All this is at 0 K, for perfectly ordered crystals, without zero-point energy, spin–orbit coupling, a Hubbard U or long-range dispersion forces. Here r²SCAN relaxes each crystal first and searches its magnetic orders. HSEsol then relaxes it again on a coarser k-mesh, and its energy is corrected to the usual mesh by the change that r²SCAN shows between the two. In HSE06, where we tested it, that leaves an error of about 2 meV per atom in an insulator, and up to 20 in a metal. Where both functionals give a crystal no moments and a gap of over 0.15 eV, and r²SCAN shows that the coarser mesh displaces its structure, that is corrected in the same way.", "caveats": ["Elemental Ni's magnetic order and energy are in doubt, since its d orbitals have several states. In our tests in HSE06, a ferromagnet of lower symmetry lay 0.05 eV per atom below the cubic one that was compared.", "Holding 4f in the core can leave false steps in formation energy against La and Lu, which keep it in the valence. We haven't measured them in HSEsol. A frozen 4f shell overstates the lanthanides' contraction. In our r²SCAN tests against measured cells, insulators' volumes were typically 2% too large with Pr or Nd and 1 to 2% too small with Dy to Tm, against 0.5% too large with Y, La or Lu.", "HSEsol keeps HSE06's screening length, which HSE06's authors chose partly by its agreement with 13 solids' measured band gaps.", "Our PAW files hold the 4f electrons of Tm in the core, as those of a trivalent ion, so its 4f moments and levels are left out unless a method treats that shell by name."]}, "notes": ["Tm is calculated as trivalent, with its 4f electrons held in the core, so their moment and levels are left out. Its PAW file is pslibrary's, regenerated by Quantum ESPRESSO 7.5's atomic code with an added f projector that was set by agreement with VASP.", "Holding 4f in the core can leave false steps in formation energy against La and Lu, which keep it in the valence. We haven't measured them in HSEsol. A frozen 4f shell overstates the lanthanides' contraction. In our r²SCAN tests against measured cells, insulators' volumes were typically 2% too large with Pr or Nd and 1 to 2% too small with Dy to Tm, against 0.5% too large with Y, La or Lu.", "HSEsol began from r²SCAN's result, and ran on a coarser k-mesh. Its energy is corrected to the usual mesh by the change that r²SCAN shows between the two, which in a metal leaves it uncertain by 5 to 20 meV per atom.", "Elemental Ni's magnetic order and energy are in doubt, since its d orbitals have several states. In our tests in HSE06, a ferromagnet of lower symmetry lay 0.05 eV per atom below the cubic one that was compared."], "structure": {"cell": {"a": 3.469, "c": 10.158}, "sites": [["Tm", "2a", 0, 0, 0], ["Ni", "4d", 0, 0.5, 0.25], ["B", "4e", 0, 0, 0.3539], ["C", "2b", 0, 0, 0.5]], "relaxed_in": "HSEsol", "starting_structure": "a calculated one from the Materials Project", "before_relaxation": {"space_group": "I4/mmm", "cell": {"a": 3.493, "c": 10.482}, "sites": [["Tm", "2a", 0, 0, 0], ["Ni", "4d", 0, 0.5, 0.25], ["B", "4e", 0, 0, 0.358], ["C", "2b", 0, 0, 0.5]]}}, "values": {"volume_Å3_per_atom": 10.19, "density_g_per_cm3": 8.69, "formation_energy_eV_per_atom": -0.551, "band_gap_eV": 0.0, "magnetic_order_without_4f_moments": "none"}, "notes_on_the_results": {"notes": ["Relaxed TmNi₂B₂C: space group I4/mmm, 6 atoms in the primitive cell, 10.19 Å³ per atom, 8.69 g/cm³", "Neighbours: Tm has 4 C at 2.45 Å, 8 B at 2.87 Å, 8 Ni at 3.08 Å and 4 Tm at 3.47 Å [2 more B at 3.59 Å]. Ni has 4 B at 2.03 Å, 4 Ni at 2.45 Å and 4 Tm at 3.08 Å [NiB₄ tetrahedron, angles 106 to 117°]. B has 1 C at 1.48 Å and 4 Ni at 2.03 Å. C has 2 B at 1.48 Å (180° apart) and 4 Tm at 2.45 Å.", "Formation energy: −0.551 eV per atom, from hcp Tm (space group P6_3/mmc, with weak ferromagnetic 5d moments in HSEsol), ferromagnetic fcc Ni (space group Fm-3m), α-rhombohedral B (space group R-3m) and graphite (space group P6_3/mmc).", "Magnetism: no moments. Tm's 4f moment is left out, since its 4f electrons are held in the core. No lower state with moments came from a search in r²SCAN, or from a start with high spins in HSEsol.", "r²SCAN had relaxed the crystal to 10.49 Å³ per atom.", "Band gap (HSEsol): none, so it is a metal."]}, "run_times": {"this_calculation": ["Our DFT code, r²SCAN single point, 17 runs: from 5 s (6 atoms, 243 k-points, spin-polarised) to 18 s (12 atoms, 256 k-points, spin-polarised, light settings) on 4 vCPUs, summing to 2.8 min.", "Our DFT code, r²SCAN relaxation (6 atoms, 576 k-points, 6 steps): 11 s on 4 vCPUs (AMD EPYC).", "Our DFT code, HSEsol single point, 3 runs (6 atoms, 243 k-points): from 17 s to 86 s (spin-polarised) on 16 vCPUs (AMD EPYC), summing to 3.0 min.", "Our DFT code, HSEsol relaxation, 2 runs (6 atoms, 243 k-points): 1.7 min (8 steps) and 7.9 min (spin-polarised, 10 steps) on 16 vCPUs (AMD EPYC).", "Together these used 3.6 vCPU-hours."]}}